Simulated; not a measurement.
{"material": "amorphous SiO₂/largely crystalline HfO₂ with an oxide layer of 50% Ga and 50% Ta", "family": "dipole layers between amorphous silica and largely crystalline hafnia", "design": {"dopant": "Ta", "codopant": "Ga", "share": 50}, "added_cations_1e14_per_cm2": {"Ga": 3.63, "Ta": 3.63}, "method": "Learned potentials made this structure. NEP89 quenched the two films, and PET-MAD relaxed them, and then, with every mass set to 25 u, melted the middle of the stack at 5000 K, held it at 3200 K for 4.5 ps, cooled it to 1400 K in 9 ps and then to 100 K, and relaxed it. r²SCAN at 500 eV (PAW, Γ point, dipole correction) then relaxed it for up to 12 steps, towards 0.12 eV/Å. Atoms tagged 0 stayed where the potentials put them, and those tagged 2 moved as one body. The undoped stacks' and crystalline oxides' values were calculated beforehand in the DFT code, with the same PAW files. A threshold shift is the vacuum step of a blank, which is the same stack with a layer of HfO₂, less this stack's.", "check_against_measurements": "This method missed its check: for six elements, differences between mean shifts were 0.32 V off, where 0.25 was allowed and predicting no change gives 0.44. That supports a large change's direction, and not its size. The other quantities are unchecked. No measured shift was compared for Ga.", "limits": "There is no silicon channel, gate metal or fixed charge, and the layer was put at the interface by hand. The potentials have no explicit long-range electrostatics. PET-MAD's energies favour large dipoles more than r²SCAN's do, so it probably exaggerates differences between layers. The slab's free faces can set its gap. The melt's height is fixed by an assumed volume for each oxide, which the added thickness mostly repeats.", "note": "This is one small glass. Its step scatters from glass to glass by 0.6 to 1.2 V, depending on the layer, so only the mean of many is a prediction. A state's shares are as the DFT code divides it among the atoms, and another division would give other shares.", "zero_of_the_shifts": "The blank only adds HfO₂ to HfO₂, which should shift nothing, yet its vacuum step lies 0.26 ± 0.05 V from that of the stack with no layer, for an unknown cause. So the zero of these shifts is unsure by about that much, and those from the blank were mostly more negative than the measured ones.", "threshold_shift_of_all_cells_V": {"mean": 0.022, "standard_error": 0.058, "cells": 127, "mean_from_the_stack_with_no_layer": 0.29}, "r2SCAN": {"vacuum_step_hafnia_less_silica_eV": -1.57, "slab_gap_eV": 3.634, "highest_filled_state_shares": {"Si": 0.0, "O": 0.94, "Hf": 0.01, "Ta": 0.01, "Ga": 0.04}, "lowest_empty_state_shares": {"Si": 0.0, "O": 0.36, "Hf": 0.09, "Ta": 0.55, "Ga": 0.0}, "threshold_shift_V": -0.056, "largest_force_left_eV_per_angstrom": 0.116, "dopants": {"Ga": {"effective_coordination_number": 3.64, "oxygen_bond_angstrom": 1.838, "share_of_its_oxygens_on_Si": 0.15, "share_of_its_oxygens_on_Hf": 0.62}, "Ta": {"effective_coordination_number": 4.93, "oxygen_bond_angstrom": 1.938, "share_of_its_oxygens_on_Si": 0.2, "share_of_its_oxygens_on_Hf": 0.7}}, "Si_O_Si_bridges": 41, "oxygens_on_one_Si": 14, "O_O_bonds": 0}, "structure_from_the_learned_potentials": {"cell_angstrom": [10.5, 10.5, 29.0], "elements": "Si Si O O Si O O Si O Si Si Si O O O O Si Si O O O O Si O O O O O Si O Si O O O O O Si O Si O Si O O O O O O O O O Si O Si Si Si Si O Si O O O O O Si Si O O O O O O Si O O O O O O Hf O O O O O Hf O O Hf O Hf O O Hf O O O Hf Hf O Hf Hf O O Hf O O O O Hf Hf O Hf Hf Hf O O O O Hf O O O O O O O Hf O Hf Hf O O Hf O O O O Hf Hf Hf O Hf O O O O Ta O O O O Ga O Ta Ga Ta O O O O O O Ga Ta O O Ga O", "tags": "100111101110010111010010101001011010100111000111111010001110000100111010112212212112222221111121121222211212222121211112221111112122212121211122111111111111111111111111", "positions_angstrom": [[8.304, 2.38, 11.413], [10.06, 7.42, 6.198], [2.42, 7.739, 7.336], [3.834, 8.023, 9.598], [6.737, 9.12, 14.295], [0.585, 3.528, 9.301], [6.032, 5.367, 9.983], [6.4, 3.985, 6.744], [5.498, 10.473, 10.545], [9.269, 2.372, 16.909], [7.803, 6.326, 13.793], [7.18, 6.887, 5.892], [9.618, 8.591, 7.25], [4.27, 0.883, 12.794], [2.889, 2.609, 8.26], [0.999, 9.732, 10.151], [0.369, 3.721, 10.903], [7.452, 4.79, 9.473], [6.654, 5.325, 5.802], [1.743, 3.687, 11.717], [2.307, 5.9, 5.541], [6.117, 7.909, 5.161], [4.893, 4.901, 11.012], [0.992, 3.598, 6.735], [3.884, 4.085, 9.98], [8.722, 7.001, 5.332], [10.241, 5.165, 11.283], [6.251, 1.048, 8.308], [8.091, 9.01, 7.615], [4.957, 3.701, 12.069], [3.432, 8.661, 8.187], [2.524, 1.245, 10.421], [5.127, 7.633, 16.733], [0.709, 1.144, 8.182], [7.79, 3.628, 10.516], [4.889, 4.062, 7.314], [9.253, 6.398, 11.009], [2.571, 5.163, 8.015], [4.986, 8.916, 5.786], [1.983, 7.458, 11.276], [1.778, 0.358, 9.266], [8.05, 2.337, 18.132], [0.806, 8.001, 5.294], [0.138, 6.085, 6.959], [6.625, 2.439, 6.163], [0.669, 8.888, 12.814], [7.858, 1.079, 10.558], [8.379, 6.723, 12.34], [5.519, 9.673, 15.189], [8.45, 6.034, 9.659], [3.572, 7.636, 11.127], [2.778, 10.134, 8.179], [0.775, 8.543, 11.202], [1.266, 2.675, 8.069], [3.678, 4.028, 8.381], [6.469, 0.862, 6.683], [4.261, 6.264, 11.587], [5.064, 10.127, 12.072], [7.735, 2.386, 12.902], [7.447, 4.266, 7.944], [7.717, 10.283, 6.627], [4.834, 8.659, 7.392], [3.55, 8.438, 5.099], [6.824, 0.271, 9.636], [1.484, 5.181, 6.789], [7.299, 7.582, 7.377], [9.922, 2.508, 11.427], [7.669, 9.479, 9.109], [8.167, 9.583, 14.8], [5.354, 0.035, 5.759], [4.041, 8.864, 12.071], [2.321, 7.546, 5.722], [5.323, 9.897, 18.033], [5.714, 2.152, 15.121], [3.656, 4.366, 23.849], [6.101, 7.86, 23.897], [10.221, 0.87, 19.938], [6.421, 6.108, 22.085], [7.538, 0.86, 22.365], [2.644, 6.06, 18.386], [3.7, 6.105, 21.889], [5.522, 2.412, 18.222], [2.513, 7.965, 20.254], [8.955, 9.608, 21.888], [7.538, 4.359, 22.371], [8.909, 7.86, 23.846], [3.655, 0.861, 23.84], [2.29, 7.857, 22.367], [6.096, 0.856, 23.89], [7.118, 3.312, 14.553], [2.654, 0.842, 20.235], [0.133, 8.22, 15.662], [9.335, 9.594, 19.786], [7.872, 4.276, 20.22], [8.903, 0.862, 23.841], [6.692, 7.45, 14.332], [1.31, 7.769, 18.61], [10.203, 6.108, 23.474], [0.0, 9.259, 18.117], [2.29, 4.359, 22.371], [4.954, 9.606, 23.469], [6.42, 2.61, 22.083], [1.175, 9.609, 22.087], [6.594, 4.271, 18.382], [10.415, 3.016, 17.872], [6.1, 4.355, 23.901], [1.679, 4.481, 16.366], [8.948, 2.613, 21.889], [4.952, 6.107, 23.477], [2.286, 0.86, 22.369], [3.699, 2.616, 21.89], [9.267, 5.983, 19.767], [7.541, 7.858, 22.37], [3.838, 2.578, 19.782], [1.17, 6.108, 22.08], [4.014, 5.621, 14.696], [5.093, 4.235, 19.877], [7.822, 7.839, 20.032], [9.399, 2.637, 19.832], [8.907, 4.366, 23.846], [3.702, 9.606, 21.884], [1.169, 2.609, 22.079], [5.863, 6.12, 18.64], [5.015, 8.022, 19.885], [2.616, 4.336, 20.232], [2.683, 2.886, 18.183], [9.195, 9.462, 16.496], [7.709, 0.958, 20.256], [10.202, 9.607, 23.476], [4.113, 6.055, 19.826], [0.851, 7.856, 23.896], [0.846, 0.86, 23.898], [4.952, 2.608, 23.476], [7.869, 9.951, 18.22], [0.85, 4.356, 23.897], [5.16, 0.782, 20.102], [3.659, 7.859, 23.839], [3.778, 9.667, 19.769], [10.2, 2.609, 23.474], [6.484, 8.027, 18.393], [0.044, 4.404, 19.861], [3.293, 2.541, 11.796], [6.426, 9.607, 22.077], [8.949, 6.11, 21.888], [8.73, 3.278, 15.727], [10.387, 7.74, 20.082], [4.003, 9.318, 16.329], [2.876, 8.397, 15.067], [1.399, 6.027, 14.035], [9.593, 0.893, 16.453], [0.098, 6.241, 17.888], [4.088, 1.651, 14.646], [2.933, 2.915, 13.927], [1.527, 4.327, 18.211], [5.35, 6.099, 15.707], [1.273, 7.817, 14.286], [9.977, 7.788, 10.679], [2.85, 9.078, 17.938], [8.365, 5.264, 18.054], [6.326, 4.694, 16.372], [6.858, 5.048, 13.662], [8.995, 6.107, 14.862], [9.102, 6.213, 16.657], [6.504, 0.883, 18.764], [3.392, 0.515, 15.884], [8.117, 7.748, 17.075], [2.542, 4.618, 14.737], [6.426, 9.679, 12.81]]}, "structure_after_r2SCAN": {"cell_angstrom": [10.5, 10.5, 29.0], "elements": "Si Si O O Si O O Si O Si Si Si O O O O Si Si O O O O Si O O O O O Si O Si O O O O O Si O Si O Si O O O O O O O O O Si O Si Si Si Si O Si O O O O O Si Si O O O O O O Si O O O O O O Hf O O O O O Hf O O Hf O Hf O O Hf O O O Hf Hf O Hf Hf O O Hf O O O O Hf Hf O Hf Hf Hf O O O O Hf O O O O O O O Hf O Hf Hf O O Hf O O O O Hf Hf Hf O Hf O O O O Ta O O O O Ga O Ta Ga Ta O O O O O O Ga Ta O O Ga O", "tags": "100111101110010111010010101001011010100111000111111010001110000100111010112212212112222221111121121222211212222121211112221111112122212121211122111111111111111111111111", "positions_angstrom": [[8.383, 2.319, 11.364], [10.06, 7.42, 6.198], [2.42, 7.739, 7.336], [3.826, 7.966, 9.573], [6.775, 8.946, 14.151], [0.606, 3.534, 9.3], [6.11, 5.327, 10.047], [6.4, 3.985, 6.744], [5.5, 10.456, 10.496], [9.328, 2.146, 16.724], [7.795, 6.178, 13.63], [7.18, 6.887, 5.892], [9.618, 8.591, 7.25], [4.324, 0.784, 12.743], [2.889, 2.609, 8.26], [1.036, 9.686, 10.13], [0.422, 3.698, 10.907], [7.501, 4.751, 9.472], [6.654, 5.325, 5.802], [1.806, 3.677, 11.711], [2.307, 5.9, 5.541], [6.117, 7.909, 5.161], [4.939, 4.84, 11.025], [0.992, 3.598, 6.735], [3.93, 4.082, 9.96], [8.722, 7.001, 5.332], [10.269, 5.131, 11.282], [6.251, 1.048, 8.308], [8.091, 9.01, 7.615], [4.982, 3.598, 12.038], [3.432, 8.661, 8.187], [2.506, 1.222, 10.407], [5.169, 7.431, 16.558], [0.709, 1.144, 8.182], [7.891, 3.588, 10.487], [4.889, 4.062, 7.314], [9.295, 6.355, 10.929], [2.571, 5.163, 8.015], [4.986, 8.916, 5.786], [2.0, 7.396, 11.287], [1.768, 0.345, 9.253], [8.108, 2.092, 17.938], [0.806, 8.001, 5.294], [0.138, 6.085, 6.959], [6.625, 2.439, 6.163], [0.648, 8.825, 12.77], [7.906, 1.045, 10.497], [8.357, 6.676, 12.209], [5.575, 9.519, 15.057], [8.522, 5.98, 9.574], [3.59, 7.565, 11.1], [2.778, 10.134, 8.179], [0.794, 8.494, 11.166], [1.266, 2.675, 8.069], [3.678, 4.028, 8.381], [6.469, 0.862, 6.683], [4.285, 6.204, 11.578], [5.1, 10.038, 12.008], [7.795, 2.274, 12.839], [7.447, 4.266, 7.944], [7.717, 10.283, 6.627], [4.834, 8.659, 7.392], [3.55, 8.438, 5.099], [6.837, 0.252, 9.612], [1.484, 5.181, 6.789], [7.299, 7.582, 7.377], [10.0, 2.453, 11.408], [7.664, 9.45, 9.106], [8.223, 9.353, 14.645], [5.354, 0.035, 5.759], [4.059, 8.799, 12.026], [2.321, 7.546, 5.722], [5.368, 9.674, 17.861], [5.781, 1.975, 15.024], [3.716, 4.118, 23.658], [6.162, 7.613, 23.706], [10.268, 0.631, 19.765], [6.482, 5.861, 21.894], [7.598, 0.613, 22.174], [2.683, 5.82, 18.203], [3.761, 5.858, 21.698], [5.574, 2.198, 18.058], [2.582, 7.713, 20.062], [9.015, 9.36, 21.697], [7.599, 4.112, 22.18], [8.969, 7.613, 23.655], [3.715, 0.614, 23.649], [2.35, 7.61, 22.176], [6.157, 0.608, 23.699], [7.136, 3.199, 14.458], [2.722, 0.606, 20.037], [0.205, 7.977, 15.543], [9.389, 9.357, 19.604], [7.917, 4.032, 20.025], [8.963, 0.615, 23.65], [6.677, 7.282, 14.19], [1.356, 7.539, 18.423], [10.263, 5.86, 23.283], [0.052, 9.038, 17.954], [2.35, 4.112, 22.18], [5.015, 9.358, 23.278], [6.48, 2.363, 21.892], [1.235, 9.361, 21.896], [6.637, 4.056, 18.219], [10.472, 2.763, 17.71], [6.161, 4.108, 23.71], [1.634, 4.271, 16.212], [9.009, 2.366, 21.698], [5.012, 5.859, 23.286], [2.347, 0.613, 22.178], [3.76, 2.369, 21.699], [9.318, 5.767, 19.576], [7.602, 7.61, 22.18], [3.897, 2.353, 19.586], [1.231, 5.86, 21.889], [4.027, 5.376, 14.588], [5.137, 4.021, 19.712], [7.886, 7.585, 19.834], [9.45, 2.395, 19.646], [8.967, 4.118, 23.656], [3.763, 9.358, 21.693], [1.23, 2.361, 21.888], [5.883, 5.893, 18.434], [5.086, 7.796, 19.707], [2.656, 4.086, 20.038], [2.759, 2.671, 17.974], [9.254, 9.237, 16.331], [7.764, 0.729, 20.068], [10.262, 9.36, 23.285], [4.154, 5.843, 19.634], [0.912, 7.608, 23.706], [0.906, 0.613, 23.707], [5.012, 2.361, 23.285], [7.92, 9.723, 18.035], [0.91, 4.109, 23.706], [5.226, 0.55, 19.931], [3.719, 7.612, 23.648], [3.834, 9.432, 19.589], [10.261, 2.361, 23.283], [6.526, 7.796, 18.204], [0.093, 4.174, 19.682], [3.315, 2.467, 11.78], [6.486, 9.359, 21.886], [9.009, 5.863, 21.697], [8.793, 3.092, 15.571], [10.457, 7.506, 19.918], [4.048, 9.119, 16.17], [2.95, 8.2, 14.893], [1.42, 5.856, 13.897], [9.648, 0.667, 16.26], [0.124, 6.029, 17.73], [4.142, 1.489, 14.576], [2.939, 2.727, 13.868], [1.565, 4.084, 18.057], [5.389, 5.911, 15.527], [1.328, 7.647, 14.133], [10.02, 7.738, 10.595], [2.9, 8.841, 17.766], [8.41, 5.032, 17.869], [6.385, 4.514, 16.187], [6.855, 4.903, 13.469], [8.986, 5.91, 14.685], [9.151, 5.986, 16.475], [6.552, 0.657, 18.584], [3.442, 0.328, 15.782], [8.164, 7.518, 16.902], [2.513, 4.441, 14.605], [6.478, 9.533, 12.676]]}, "run_times": ["melt and quench of 2 cells with the learned potential PET-MAD, 64 runs (168 atoms): 1,980 to 5,431 s each on 4 vCPUs (AMD EPYC, Intel Xeon).", "r²SCAN relaxation, 128 runs (168 atoms): 87 to 1,129 s each on 16 vCPUs (AMD EPYC, Intel Xeon).", "HSE06 single point, 4 runs (168 atoms): 411 to 964 s each on 16 vCPUs (AMD EPYC, Intel Xeon)."]}